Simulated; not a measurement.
{"film": "amorphous In–Ga–Zn oxide (In:Ga:Zn = 1:3:2)", "defect": "one added H", "method": "Plane-wave PAW DFT in VASP 6.6.1, with the potentials In_d, Ga_d_GW, Zn, O and H, at 450 eV, in a periodic amorphous cell of about 72 metal atoms, made self-consistent at the one k-point (¼, ¼, ¼). Each run begins with a rough one in PBEsol, which in a charged cell gives a BRMIX warning, as it starts from neutral atoms. Every run is a single point at a structure that r²SCAN relaxed in our DFT code, in a cell that a learned potential had quenched. A defect's structure is a minimum from a search about one site. It needn't be the lowest there, nor its charge the stable one. The cell has one defect for about 100 O, and a uniform background cancels any charge. Its O are matched to the perfect film's by the least movement, which also names any vacant site, and a distance from the defect is from the nearest of that site and its H. r²SCAN and LAK are meta-GGAs, and HSE06 is a screened hybrid. A shift is a core electron's binding energy, as XPS sees it, less its element's mean in the perfect cell. An initial-state shift has no hole, and is that of the depth of r²SCAN's 1s level, for the metals too. A shift with the hole comes from the cost in total energy of taking an electron from one atom's O 1s, In 3d, Ga 2p or Zn 2p shell and out of the cell, while the valence electrons relax, without spin, and the atoms and the other core electrons are held. That cost less the 1s level's depth is set against its mean over eight O, or two atoms of that metal, drawn at random from the perfect cell, and the difference is added to the initial-state shift. A defect's cell is aligned with the perfect one on the levels of the half of the atoms that lie furthest from the defect. The atoms described are any hydroxyl's O, the nearest metal to any H on metal and, where electrons are trapped, the nearby metal or pair of metals whose spheres gain most s electrons in r²SCAN. Beside an H, those must also match the metals that hold the electrons in our DFT code. If that leaves no O or no metal, the most changed one is added, which is that within 4 Å whose 1s level the defect moves most, up or down. In, Ga and Zn count as bonded to O within 2.65, 2.35 and 2.5 Å, and to H within 2.45, 2.2 and 2.25, and H to O within 1.3.", "film's_making": "The film is modelled by 8 cubic, periodic and stoichiometric cells of 168 atoms, with no surface and no hydrogen of their own. A learned potential cooled each from a melt, at 10 K/ps from 1,900 to 700 K, at no pressure. r²SCAN relaxed the cells to zero pressure, though a cube keeps a shear stress of about 1 GPa, and aged them: it put a vacancy (neutral, and +2) or a proton at each O, or a hydride beside each metal atom, relaxed, undid that and relaxed again, and kept any form that was over 0.04 eV lower with no O–O or metal–metal bond. A wider search can still find lower ones. A sputtered or ALD film isn't made so, and its structure may differ.", "known_errors": "An initial-state shift can have the wrong sign beside a defect: in our first 450 or so defects, r²SCAN's hole added 0.4 to 1.0 eV at a hydroxyl, and took 0.3 to 1.0 eV from a metal with trapped electrons, 0.2 ± 0.1 from a hydride's metal and 0.1 ± 0.2 from an O beside a vacancy. Beside a charged defect that was alone, with no free carriers, the shifts would be roughly 0.2 eV higher for each positive charge and lower for each negative one, which can be 100% of them, and that isn't added. The few drawn atoms leave the zero of the shifts with a hole unsure by about 0.04 eV, or 8% of a shift of 0.5 eV. In five defects' cells, a cutoff of 600 eV or four k-points moved r²SCAN's shifts by at most 0.01 eV, or 2% of their mean size. Between gases, such shifts were within about 5% of those of PySCF with all electrons, though each metal had only two or three gases. No larger cell was tried, and no second code has repeated a film.", "lab_check": "Against hydroxyls' measured O 1s shifts in eight crystalline hydroxides and oxyhydroxides, r²SCAN's were 14% (0.16 eV) off on average, mostly too small, which passes our bar of 25%. LAK's and HSE06's were 12% off. In amorphous InGaZnO₄, ZnGa₂O₄ and ZnAl₂O₄, seven separations of O 1s from a metal's line, less the same in that metal's own oxide, were 92% (0.23 eV) off in r²SCAN, which misses that bar, though the sources themselves scatter by 0.1 to 0.3 eV. The shifts of metal–metal bonds in GaSe and InSe had the right sign and were 33% too small, but are too few for a test. No shift at a vacancy or a hydride was checked.", "series": "XPS shifts: added H atoms in amorphous In–Ga–Zn oxide (In:Ga:Zn = 1:3:2)", "cell": {"name": "cell 3, site 119", "atoms_with_no_defect": "In12 Ga36 Zn24 O96", "side_Å": 12.78, "film's_density_g/cm³": 5.48}, "charge": "−1", "hydrogen_is": "H on metal", "atoms_within_4_Å_of_the_defect_or_described_below,_by_their_numbers_in_this_cell,_xyz_in_Å": "H 168: 0.00 0.00 0.00; Zn 57: 0.33 1.44 0.75; Zn 69: -0.51 -1.61 -0.02; Zn 52: 1.49 -0.79 -1.77; O 128: 2.50 0.16 -0.36; O 74: -0.53 2.44 -0.82; O 119: -0.40 -1.89 1.89; O 135: -2.16 -1.40 -1.01; O 155: -0.11 -0.31 -2.89; O 146: -0.67 1.41 2.46; O 163: 0.68 -2.58 -1.22; O 166: -2.83 0.67 0.53; Zn 64: -2.31 1.72 -1.06; In 7: -1.83 -0.32 2.54; Ga 44: 2.99 -0.85 1.06; O 103: 1.92 2.38 1.23; Ga 19: -1.94 -0.64 -2.71; Ga 18: 3.16 2.07 -0.09; O 151: 2.46 -2.67 1.19; Ga 38: -3.70 -0.95 0.17; Ga 46: 1.06 -2.78 2.54; O 107: -3.06 -1.86 1.68; O 138: 2.74 -0.52 2.84", "about_this_form": ["This form came from a search for H on metal, which usually isn't the lowest at this charge: in r²SCAN a hydroxyl beside a metal–metal bond is often lower."], "atoms": [{"line": "O 1s of atom 128", "is": "the most changed O within 4 Å", "neighbours_(and_how_many_O_each_metal_has)": "Ga at 1.81 Å (4 O), Zn at 1.98 Å (4 O), Ga at 2.04 Å (5 O)", "from_the_defect_Å": 2.53, "in_the_perfect_film": "Ga at 1.82 Å (4 O), Zn at 1.95 Å (4 O), Zn at 2.05 Å (4 O)", "moved_from_there_Å": 0.87, "initial-state_shift_in_r²SCAN_eV": -0.06, "of_which_the_change_from_the_perfect_film_eV": -0.34, "shift_with_the_hole_eV": {"r²SCAN": -0.04, "LAK": -0.05, "HSE06": -0.05}}, {"line": "Zn 2p of atom 57", "is": "the nearest metal to an H on metal", "neighbours": "O at 1.91, 1.98 and 2.05 Å; H at 1.65 Å; nearest metal Ga at 3.03 Å", "from_the_defect_Å": 1.65, "in_the_perfect_film": "O at 1.94, 1.96, 2.01 and 2.05 Å; nearest metal Ga at 3.01 Å", "moved_from_there_Å": 0.2, "initial-state_shift_in_r²SCAN_eV": 0.14, "of_which_the_change_from_the_perfect_film_eV": 0.24, "shift_with_the_hole_eV": {"r²SCAN": -0.21, "LAK": -0.25, "HSE06": -0.23}}], "other_atoms_within_4_Å": {"columns": "the atom (and its neighbours), its distance from the defect in Å, its initial-state shift in r²SCAN, and the change in that from the perfect film, in eV", "rows": ["Zn 69 (3 O and 1 H, was 3 O) 1.69 0.41 -0.25", "Zn 52 (4 O) 2.44 0.13 0.09", "O 74 (InGaZn2) 2.63 0.08 -0.07", "O 119 (InGaZn) 2.70 -0.07 -0.13", "O 135 (Ga3Zn, was Ga2Zn) 2.76 -0.20 0.07", "O 155 (Ga2Zn) 2.91 0.20 0.07", "O 146 (InGaZn) 2.92 -0.16 -0.08", "O 163 (GaZn3) 2.94 0.03 -0.11", "O 166 (In2GaZn) 2.96 0.10 -0.03", "Zn 64 (4 O) 3.07 0.05 0.06", "In 7 (6 O) 3.14 0.06 0.01", "Ga 44 (4 O) 3.28 -0.12 -0.07", "O 103 (GaZn2) 3.30 -0.49 -0.23", "Ga 19 (4 O) 3.39 0.25 0.12", "Ga 18 (5 O, was 4 O) 3.78 -0.29 -0.23", "O 151 (Ga2Zn2) 3.82 0.73 0.14", "Ga 38 (5 O) 3.83 -0.15 -0.12", "Ga 46 (4 O) 3.91 0.16 -0.03", "O 107 (InGa2) 3.95 0.17 -0.10", "O 138 (Ga2) 3.97 -0.58 -0.15"]}, "initial-state_shifts_in_r²SCAN_of_the_cell's_96_O": {"mean_change_from_the_perfect_film_of_the_12_within_4_Å_eV": -0.08, "greatest_eV": {"here": 0.82, "at_the_same_sites_in_the_perfect_film": 0.83}, "number_over_+0.8_eV": {"here": 1, "at_the_same_sites_in_the_perfect_film": 1}}, "rough_addition_to_the_shifts_beside_the_defect_if_it_were_alone,_with_no_background_or_free_carriers,_as_a_point_charge_in_the_film's_calculated_static_permittivity_eV": -0.23, "mean_seconds_for_one_hole_on_16_vCPUs,_with_the_last_two_starting_from_r²SCAN's_orbitals": {"the start in PBEsol": 262, "r²SCAN": 394, "LAK": 313, "HSE06": 2232}, "run_times": ["r²SCAN ground state, with core levels and field gradients, in VASP, 2 runs (168 to 169 atoms): 757 to 762 s each on 16 vCPUs (AMD EPYC, Intel Xeon).", "single points with a core hole in r²SCAN, then LAK, then HSE06, in VASP, 2 runs (169 atoms): 2,900 to 3,506 s each on 16 vCPUs (Intel Xeon).", "LAK ground state, with core levels and field gradients, in VASP (169 atoms): 997 s on 16 vCPUs (AMD EPYC).", "HSE06 ground state, with core levels and field gradients, in VASP (169 atoms): 4,065 s on 16 vCPUs (Intel Xeon)."]}